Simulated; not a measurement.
{"formula": "Na3CuO3", "space_group": "P4_2/mnm", "property": "spin–orbit splittings at the band edges", "method": {"name": "r²SCAN with spin–orbit coupling", "program": "dft", "known_error": "In our tests on 11 semiconductors with no atom heavier than tellurium, r²SCAN's split-off energies were typically 5% under the measured ones (in Carrier and Wei, arXiv:cond-mat/0403409), while its gaps are usually too narrow, and its spin splittings have had only one test against measurement (Sakano et al., arXiv:1205.3005)."}, "notes": ["The bands, and so the gap, were made self-consistent with spin–orbit coupling, with no atom moved.", "The crystal has an inversion, which with time reversal keeps every level twofold, so no band's spins are split.", "The remaining notes are on the crystal's structure and ground state.", "In our tests on oxides and fluorides of Cu or Ag that is beyond divalent, the gap in r²SCAN was typically 45 to 65% narrower than HSE06's, which may itself be too wide."], "caution": "The crystal's structure or ground state is in some doubt; see the notes after the results.", "values": {"r²SCAN_gap_without_the_coupling_eV": 1.53, "r²SCAN_gap_with_the_coupling_eV": 1.53, "valence_top_at": "A", "conduction_bottom_at": "A", "valence_spin_splitting_meV": 0, "valence_spin_splitting_coefficient_α_eV_Å": 0, "conduction_spin_splitting_meV": 0, "conduction_spin_splitting_coefficient_α_eV_Å": 0}, "structure": {"cell": {"a": 9.126, "c": 4.421}, "sites": [["Na", "4f", 0.1498, 0.1498, 0], ["Na", "8i", 0.1269, 0.6287, 0], ["Cu", "4f", 0.3905, 0.3905, 0], ["O", "4g", 0.405, 0.595, 0], ["O", "8i", 0.1916, 0.3942, 0]], "relaxed_in": "r²SCAN", "starting_structure": "a calculated one from the Materials Project"}, "ground_state": {"method": "r²SCAN", "program": "dft", "energy_above_hull_meV_per_atom": 17, "magnetic_order": "none"}, "notes_on_the_results": {"notes": ["Without the coupling, neither edge is a threefold level that lies clear of the other bands, so no split-off energy is given.", "The remaining notes are on the crystal's structure and ground state.", "The crystal lies 17 meV per atom above another structure of this formula, one from the Materials Project in space group Cmce."]}, "run_times": {"this_property": ["r²SCAN+SOC single point with band energies (28 atoms, 24 k-points, with a search for the band edges over many further k-points): 19 s on 16 vCPUs (Intel Xeon)."]}}